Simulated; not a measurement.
{"formula": "TaWMo2", "space_group": "P4/mmm", "property": "plasma frequency and Fermi velocity", "method": {"name": "r²SCAN", "program": "The DFT code and BoltzTraP2 26.3.1", "known_error": "In our tests on 28 metals, its plasma frequencies missed the measured ones by 13% in the median and were mostly too high, most of all in the magnets Fe and FeSn, at 1.7 and 2.6 times the measured."}, "notes": ["BoltzTraP2 interpolated the bands from 4851 irreducible k-points. The sums over the Fermi surface are at 300 K, without spin–orbit coupling. The plasma frequency is Drude's, unscreened. All electrons are taken to have one mean free path λ, which isn't calculated. Correlations that make electrons heavier are left out."], "structure": {"cell": {"a": 3.186, "c": 6.38}, "sites": [["Ta", "1a", 0, 0, 0], ["W", "1b", 0, 0, 0.5], ["Mo", "2h", 0.5, 0.5, 0.2552]], "relaxed_in": "r²SCAN", "starting_structure": "a calculated one from the Open Quantum Materials Database"}, "values": {"plasma_frequency_eV": 7.25, "rms_fermi_velocity_1e5_m_per_s": 8.61, "resistivity_times_mean_free_path_1e-16_ohm_m2": 8.5, "lowest_plasma_frequency_eV": 7.19, "highest_plasma_frequency_eV": 7.36, "resistivity_times_mean_free_path_along_best_axis_1e-16_ohm_m2": 8.25, "resistivity_times_mean_free_path_along_worst_axis_1e-16_ohm_m2": 8.63}, "ground_state": {"method": "r²SCAN", "program": "dft", "energy_above_hull_meV_per_atom": 4, "magnetic_order": "none"}, "notes_on_the_results": {"notes": ["The plasma frequency is 7.19 eV in the ab plane and 7.36 along c, with a root mean square of 7.25. On their own k-mesh, these sums have 0.44 states per eV and atom at the Fermi level.", "The resistivity times λ is 8.63 × 10⁻¹⁶ Ω m² in the ab plane and 8.25 along c, with a harmonic mean of 8.50."]}, "run_times": {"this_property": ["r²SCAN single point with band energies, 7 runs (4 atoms, 648 k-points): from 7 s (bands at 108 k-points) to 13 s (bands at 671 k-points) on 4 vCPUs (AMD EPYC), summing to 71 s.", "r²SCAN single point with band energies, 3 runs (4 atoms, 648 k-points): from 9 s (bands at 2,425 k-points) to 11 s (bands at 2,426 k-points) on 16 vCPUs (AMD EPYC), summing to 31 s.", "BoltzTraP2, band interpolation and Boltzmann transport, 4 runs (4 atoms, 5 bands): from 11 s (671 irreducible k-points) to 29 s (1,800 irreducible k-points) on 4 vCPUs (AMD EPYC), summing to 65 s.", "BoltzTraP2, band interpolation and Boltzmann transport (4 atoms, 5 bands, 4,851 irreducible k-points): 1.8 min on 32 vCPUs (Intel Xeon).", "Together these used 73 vCPU-minutes."]}}